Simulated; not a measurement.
{"formula": "AgCu2PS4", "space_group": "Pmn2_1", "property": "point defect", "of": {"defect": "Nd on Ag's site"}, "method": {"name": "DD-RSH-CAM supercell at one k-point, with the atoms held where r²SCAN left them after a search in PBEsol, and corrected for its size, with the 4f electrons of Nd held in the core, as many as Nd³⁺ has", "program": "VASP 6.6.1, with our DFT code for the band gap and the permittivities, and pydefect 0.10.1 for the correction", "known_error": "This sort of defect wasn't checked systematically, but donors' levels deeper than 0.1 eV were 0.4 eV from measured ones on average, and anion vacancies' 0.2 eV; any level at which the 4f shell of Nd gains or loses an electron is missing, and so is any charge that needs one."}, "notes": ["Charges from +2 to 0 were calculated, in a supercell of 64 atoms whose images lie 11.6 Å apart. There, at one mean-value k-point, away from Γ, VASP relaxed ten defect structures with PBEsol, and then, with r²SCAN, the best at each charge that the defect held. A relaxation stops, often at its first step in the second functional, once it is predicted to gain under 4 meV more in the first or 8 meV in the second, and that gain is counted. One that runs out of steps may have up to 50 meV left. The size correction (after Kumagai and Oba) uses a static permittivity of 9.3 to 9.8 by axis.", "Only the nearest neighbours are listed, so longer bonds may be left out.", "The remaining notes are on the crystal's structure and ground state.", "r²SCAN puts Cu's and Ag's filled d levels too high, so such a compound's gap is typically 0.6 to 1.1 eV too narrow, and can close."], "caution": "Some of these results are doubtful; see the notes after them.", "structure": {"cell": {"a": 7.634, "b": 6.267, "c": 6.176}, "sites": [["Ag", "2a", 0, 0.1481, 0], ["Cu", "4b", 0.2486, 0.3189, 0.501], ["P", "2a", 0, 0.813, 0.5087], ["S", "2a", 0, 0.1344, 0.5936], ["S", "2a", 0, 0.7789, 0.1741], ["S", "4b", 0.2204, 0.6624, 0.6334]], "relaxed_in": "r²SCAN", "starting_structure": "a calculated one from the Materials Project"}, "values": {"host_band_gap_eV": 2.86, "stable_charges": [2, 0], "further_charges_may_be_stable": true, "transition_levels": [{"charges": "+2/0", "above_valence_band_eV": 1.49, "below_conduction_band_eV": 1.37}]}, "ground_state": {"method": "r²SCAN", "program": "our DFT code", "energy_above_hull_meV_per_atom": 0, "magnetic_order": "none"}, "notes_on_the_results": {"notes": ["VASP then ran DD-RSH-CAM on three of the defect's structures and on the perfect cell, with the atoms held. Those are the states that were stable in r²SCAN or might become so, and the hybrid hasn't tested any other charge. The valence-band top is the perfect cell's highest level, moved by r²SCAN's step from its k-point to the true top, and the gap of 2.9 eV is DD-RSH-CAM's by our DFT code. DD-RSH-CAM's share of exact exchange falls from 100% at short range to 13% at long range, which is the inverse of the crystal's electronic permittivity, and is half way between at 0.4 Å. In our tests DD-RSH-CAM gives Cu₂O its measured gap, but makes those of CuCl, CuBr and CuI 0.5 to 0.8 eV too wide.", "As the Fermi level rises through the gap, the defect's charge goes from +2 to 0. (+2/0) lies 1.49 eV above the valence-band top and 1.37 eV below the conduction-band bottom. It takes more than one electron at once, but there the charge +1 lies 0.10 eV higher, so near that a negative U isn't shown. No negative state was found to be stable in the gap.", "Counting from the valence-band top, the study from r²SCAN's energies, in HSE06's gap of 2.4 eV, has (+2/0) at 1.16 eV. That puts (+2/0) 1.26 eV below HSE06's conduction-band bottom.", "At a charge of +2, it has 6 S at 2.74 to 3.34 Å and 2 Cu at 3.17 Å, where Ag had 4 S at 2.51 to 2.58 Å, and lies 1.0 Å off the site. At a charge of 0, it has 4 S at 2.62 to 2.80 Å, where Ag had 4 S at 2.51 to 2.58 Å, and lies 1.1 Å off the site, and one S atom has moved 1.1 Å towards the defect's site.", "At a charge of 0, DD-RSH-CAM leaves a force of 1.6 eV/Å, net of any in the perfect cell, on an atom, so that state might gain up to some tenths of an eV by relaxing.", "The 4f electrons of Nd are held in the core, so any band edge, level or trapping that they would bring is left out. No run was made at a negative charge, since the search stops where PBEsol shows no level of the defect's own for more electrons, so such a state isn't ruled out."]}, "run_times": {"this_property": ["Our DFT code, r²SCAN DFPT permittivity and Born charges with their ground state (16 atoms, 54 k-points, 54-point k-mesh for the density and further k-points of its own for the field's response): 50 s on 16 vCPUs (AMD EPYC).", "Our DFT code, RPA@r²SCAN dielectric matrix at one q-point with its ground state (16 atoms, 2 k-points, 1,233 empty bands, 150 eV screening cutoff): 27 s on 16 vCPUs (AMD EPYC).", "Our DFT code, DD-RSH-CAM single point (16 atoms, 36 k-points): 69 s on 16 vCPUs (AMD EPYC).", "Our DFT code, DD-RSH-CAM's screened stand-in single point with band energies (16 atoms, 36 k-points, bands at 4 k-points): 2.5 min on 16 vCPUs (AMD EPYC).", "Our DFT code, r²SCAN single point (16 atoms, 36 k-points): 14 s on 4 vCPUs (AMD EPYC).", "Our DFT code, HSE06 single point with band energies (16 atoms, 36 k-points, bands at 4 k-points): 96 s on 16 vCPUs (AMD EPYC).", "Our DFT code, r²SCAN single point with band energies (16 atoms, 64 k-points, bands at 4 k-points): 18 s on 4 vCPUs (AMD EPYC).", "Our DFT code, r²SCAN DFPT Γ-point phonons, permittivity and Born charges with their ground state (16 atoms, 54 k-points, 54-point k-mesh for the density and further k-points of its own for the field's response): 81 s on 16 vCPUs (AMD EPYC).", "pydefect, finite-size charge corrections, 9 runs: 2 s each on 4 vCPUs, summing to 18 s.", "Its runs, timed or not, include those on the perfect crystal, and the semilocal search for the defect's structures."]}}